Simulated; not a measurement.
{"formula": "KLiMnI4", "space_group": "I-4", "property": "relaxed structure and formation energy", "method": {"name": "r²SCAN+U+rVV10 (U = 1.7 eV on Mn)", "program": "our DFT code", "known_error": "On oxides and halides with a U in our tests, it missed measured formation enthalpies by 0.03 eV per atom and volumes by 2% on average. Its competing phases and elements may have used any of our builds. Put on one zero, their energies agreed within 0.13 meV per atom in nine of ten, but about one magnetic run in fifty ended in another state."}, "notes": ["A learned potential took the relaxation's first steps, and DFT finished it. No distortion of lower symmetry was looked for, except any that an order of spins or orbitals brings, so the crystal may be unstable against one.", "The values with spin–orbit coupling rest on a further run, with no atom moved and the spins started along c. All the others leave it out. In our tests on six compounds, our DFT code and VASP differed by 0.01 eV per atom on average in the coupling's effect on the formation energy.", "The hull is built from a list of measured and predicted phases of these elements, in the same method. Most of those were relaxed by a learned potential and then loosely by DFT, which in a few left the potential's cell as it was.", "The energies of the metals with a U, and of O₂, F₂ and Cl₂, each have a shift that is fitted to measured formation enthalpies.", "The formation energy is relative to bcc K, bcc Li, Mn's fitted energy and solid I₂.", "Our list of phases has no other structure of this formula, so none was compared.", "Its gap is called direct or indirect in the zone of the magnetic cell, which is twice as large as the crystal's primitive cell and folds its bands.", "In our tests on five chlorides and bromides, the gap in r²SCAN with a U was up to 1.5 eV too narrow.", "With spin–orbit coupling a gap in r²SCAN+U+rVV10 is usually too narrow, so it needn't be nearer the real one than the gap without.", "r²SCAN+U+rVV10 can choose the wrong magnetic order, or give one to a crystal that really has none."], "caution": "Some of these results are doubtful; see the notes after them.", "structure": {"cell": {"a": 7.753, "c": 9.063}, "sites": [["K", "2a", 0, 0, 0], ["Li", "2b", 0, 0, 0.5], ["Mn", "2c", 0, 0.5, 0.25], ["I", "8g", 0.1984, 0.2254, 0.3436]], "relaxed_in": "r²SCAN+U+rVV10 (U = 1.7 eV on Mn)", "before_relaxation": {"source": "a calculated one from the Alexandria database", "space_group": "I-4", "cell": {"a": 7.709, "c": 11.18}, "sites": [["K", "2a", 0, 0, 0], ["Li", "2b", 0, 0, 0.5], ["Mn", "2c", 0, 0.5, 0.25], ["I", "8g", 0.1773, 0.2474, 0.3659]]}}, "values": {"formation_energy_eV_per_atom": -1.18, "energy_above_hull_meV_per_atom": 58, "band_gap_eV": 3.43, "gap_is_direct": false, "least_direct_gap_eV": 3.45, "density_g_per_cm3": 3.71, "volume_Å3_per_atom": 38.92, "magnetic_order": "antiferromagnetic", "kind_of_order_is_decided_in_this_method": true, "net_moment_μB_per_formula_unit": 0.0, "formation_energy_with_spin_orbit_eV_per_atom": -1.164, "band_gap_with_spin_orbit_eV": 3.27, "dimensions_of_bonding": 3, "is_polar": false, "nearest_neighbours_Å": {"Li–I": 2.73, "Mn–I": 2.76, "K–I": 3.47}, "neighbours": {"K": "8 I (4 at 3.47 and 4 at 3.89 Å) [KI₈ triangular dodecahedron]", "Li": "4 I at 2.73 Å [LiI₄ tetrahedron, angles 106 to 117°]", "Mn": "4 I at 2.76 Å [MnI₄, with angles of 95 and 144°]", "I": "1 Li at 2.73 Å, 1 Mn at 2.76 Å and 2 K at 3.47 and 3.89 Å"}, "lowest_mixture_of_other_formulas": [{"formula": "MnI2", "space_group": "P-3m1", "share_of_atoms": 0.429, "formation_energy_eV_per_atom": -0.848, "structure_is_from": "the Materials Project"}, {"formula": "K2LiI3", "space_group": "Pnma", "share_of_atoms": 0.429, "formation_energy_eV_per_atom": -1.585, "structure_is_from": "Alexandria"}, {"formula": "LiI", "space_group": "Fm-3m", "share_of_atoms": 0.143, "formation_energy_eV_per_atom": -1.365, "structure_is_from": "the Materials Project"}], "energy_above_that_mixture_meV_per_atom": 58}, "repeats": [{"of": "relaxation and ground state", "report": ["VASP relaxed KLiMnI₄ again in r²SCAN+U+rVV10, from our DFT code's structure but with its own starting spins, with VASP's own PAW files. Our DFT code's values are in brackets.", "It has space group I-4, with a = 7.763 Å (7.753 Å), c = 9.094 Å (9.063 Å), and no atom shifted by more than 0.005 Å within the cell.", "Formation energy: −1.171 eV per atom (−1.180).", "Volume: 39.14 Å³ per atom (38.92).", "Gap: 3.34 eV (3.43).", "Net moment: 5.00 μB per formula unit (0.00).", "Largest site moment: 4.58 μB (4.56).", "VASP's U acts within its atomic spheres, on other orbitals than our DFT code's, so the codes differ more than they would without a U. VASP's fitted energy for Mn was matched to our DFT code's results, so the formation energies agree partly by construction.", "Magnetism: undecided, since the lowest states are too close to rank with confidence. One has opposed spins and no net moment, and the results here are for another, which is ferromagnetic, with a net moment of 5.00 μB per formula unit (μ₀M = 0.213 T). The moments within atomic spheres, whose radii are about 0.4 of each atom's shortest bond and so grow with it, are Mn 4.58 μB.", "No state is clearly lower than this one, of those found from three collinear starts. On the structure relaxed from parallel spins, rougher runs with fewer k-points give the states these energies in meV per Mn, by the share of Mn–Mn pairs that are opposed: all at 7.14 Å, −3.9; parallel, 0; half at 7.14 Å, +0.6. With each relaxed and with the full k-points, the best other state lies 1.1 meV per Mn lower. That is within these runs' error, and here parallel spins are shown."], "run_times": {"this_calculation": ["The learned potential PET-OMat, finite-difference Hessian to precondition DFT's relaxation, 3 runs: from 8 s (7 atoms) to 9 s (14 atoms) on 4 vCPUs (AMD EPYC), summing to 25 s."]}}], "notes_on_the_results": {"notes": ["The crystal's relaxation moved far from the starting structure.", "Through its 4 I, Li shares corners with 4 Mn. Through its 4 I, Mn shares corners with 4 Li. That count leaves out K.", "The spins lie 7.1 Å or more apart and hardly couple, so they would be paramagnetic at all but the lowest temperatures.", "Occupations of the d shells' natural orbitals, out of 1 for each spin, with U = 1.7 eV on Mn: Mn, majority 1.00 × 4, 0.99 and minority 0.13, 0.04 × 2, 0.03, 0.02."]}, "run_times": {"relaxation_and_ground_state": ["The learned potential PET-OMat, first guess at the structure, which DFT may not use (7 atoms): 9 s on 4 vCPUs (AMD EPYC).", "Our DFT code, r²SCAN+U+rVV10 single point, 8 runs (spin-polarised): from 10 s (7 atoms, 45 k-points, light settings) to 24 s (7 atoms, 108 k-points, light settings) on 4 vCPUs (Intel Xeon), summing to 2.2 min.", "Our DFT code, r²SCAN+U+rVV10 single point, 3 runs (14 atoms, spin-polarised, light settings): from 12 s (36 k-points) to 16 s (54 k-points) on 16 vCPUs (Intel Xeon), summing to 43 s.", "Our DFT code, r²SCAN+U+rVV10 relaxation (7 atoms, 3×3×3 k-mesh, spin-polarised, 8 steps): 38 s on 4 vCPUs (Intel Xeon).", "Our DFT code, r²SCAN+U+rVV10 relaxation, 3 runs (spin-polarised, 2 steps): from 9 s (7 atoms, 45 k-points) to 20 s (14 atoms, 72 k-points) on 16 vCPUs (Intel Xeon), summing to 43 s.", "Our DFT code, r²SCAN+U+rVV10 single point with band energies, 3 runs (14 atoms, spin-polarised): from 14 s (16 k-points, bands at 10 k-points) to 64 s (72 k-points, bands at 55 k-points) on 16 vCPUs (Intel Xeon), summing to 1.7 min.", "Our DFT code, r²SCAN+U+rVV10+SOC single point with band energies, 2 runs (14 atoms, 16 k-points): 22 s (with a search for the band edges over many further k-points) and 44 s (bands at 10 k-points) on 16 vCPUs (Intel Xeon).", "Together these used 80 vCPU-minutes."]}}